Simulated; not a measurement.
{"formula": "HfTi6In5", "space_group": "Immm", "property": "magnetic ground state among collinear orders", "method": {"name": "r²SCAN", "program": "dft", "known_error": "On metals with no moment on V to Ni or in an f shell in our tests, it told rightly whether a magnet has a net moment or is an antiferromagnet in 4 of 7, gave moments to 7 of 18 that have no magnetic order, and made weak magnets' moments several times too large. Its competing phases and elements may have used any of our builds. Put on one zero, their energies agreed within 0.13 meV per atom in nine of ten, but about one magnetic run in fifty ended in another state."}, "notes": ["The moments are spins alone, and a site's is that within a sphere whose radius is about 0.4 of its atom's shortest bond.", "A label such as Ti1 counts that element's sites, in the structure's order.", "The values with spin–orbit coupling rest on a further run, with no atom moved and the spins started along c. All the others leave it out.", "r²SCAN can give a metal moments that are too large, or that the real one lacks, and can choose the wrong order."], "caution": "Some of these results are doubtful; see the notes after them.", "structure": {"cell": {"a": 4.226, "b": 8.6, "c": 12.84}, "sites": [["Hf", "2a", 0, 0, 0], ["Ti", "4h", 0, 0.2526, 0.5], ["Ti", "8l", 0, 0.2493, 0.1669], ["In", "2d", 0.5, 0, 0.5], ["In", "4i", 0, 0, 0.332], ["In", "4j", 0.5, 0, 0.1641]], "relaxed_in": "r²SCAN", "starting_structure": "a calculated one from the Alexandria database"}, "values": {"magnetic_order": "antiferromagnetic", "kind_of_order_is_decided_in_this_method": false, "net_moment_μB_per_formula_unit": 0.0, "site_moments_μB": {"Ti1": [0.89, -0.89], "Ti2": [1.08, -1.08, 0.62, -0.62]}, "with_spin_orbit": {"sizes_of_spin_moments_μB": {"Ti": {"from": 0.61, "to": 1.08}}}, "without_it_on_the_same_k_points": {"sizes_of_spin_moments_μB": {"Ti": {"from": 0.61, "to": 1.08}}}, "list_of_orders": [{"order": "the ground state's order (spins opposed in half of the Ti1–Ti2 pairs at 3.00 Å, half of the Ti2–Ti2 pairs at 4.25 Å, 1/3 of the Ti1–Ti1 pairs at 4.25 Å, all of the Ti2–Ti2 pairs at 4.28 Å and all of the Ti1–Ti1 pairs at 4.29 Å)", "energy_meV_per_magnetic_atom": -13.3}, {"order": "spins opposed in all of the Ti1–Ti2 pairs at 3.00 Å, 1/4 of the Ti2–Ti2 pairs at 4.25 Å, 1/3 of the Ti1–Ti1 pairs at 4.25 Å, all of the Ti2–Ti2 pairs at 4.28 Å and all of the Ti1–Ti1 pairs at 4.29 Å", "energy_meV_per_magnetic_atom": -13.0}, {"order": "spins opposed in none of the Ti1–Ti2 pairs at 3.00 Å, 1/4 of the Ti2–Ti2 pairs at 4.25 Å, 1/3 of the Ti1–Ti1 pairs at 4.25 Å, all of the Ti2–Ti2 pairs at 4.28 Å and all of the Ti1–Ti1 pairs at 4.29 Å", "energy_meV_per_magnetic_atom": -12.3}, {"order": "parallel spins (0.3 to 0.7 μB on Ti)", "energy_meV_per_magnetic_atom": 0}]}, "ground_state": {"method": "r²SCAN", "program": "dft", "energy_above_hull_meV_per_atom": 35}, "notes_on_the_results": {"notes": ["By their coarse meshes of k-points, the list's energies can be several meV off.", "The magnetic order is undecided, since the lowest states are too close to rank with confidence. One of them has a net moment of 3.7 μB per formula unit, and the values are for another. Spins are opposed in half of the Ti1–Ti2 pairs at 3.01 Å and in none of the Ti1–Ti1 pairs at 4.23 Å. The spins form (011) layers 1.2 Å apart, three up and three down.", "This is the lowest state found from 28 collinear starts. The list's distances and energies, per Ti, are from rougher runs with fewer k-points, on the structure relaxed from parallel spins. With the two compared states relaxed and with the full k-points, this state lies 16.5 meV per Ti below parallel spins. The list leaves out further states, from −10.0 up.", "In its magnetic order, a distortion shifts atoms by up to 0.02 Å, which is averaged out in the structure that is given."]}}